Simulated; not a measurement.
{"material": "amorphous Sb₃₂Ge₁₉Se₄₉", "family": "infrared chalcogenide glasses", "design": {"base": "Se", "second": "Sb", "second_percent": 32, "third": "Ge", "third_percent": 19, "fourth": null, "fourth_percent": 0}, "nominal_atomic_percent": {"Ge": 19.0, "Sb": 32.0, "Se": 49.0}, "method": "One cell of this glass, which learned potentials quenched from the melt and DFT then relaxed. One cell's values scatter about the glass's. The melts were cooled under a load, which was chosen to bring six trial glasses near their measured densities. So fast a quench leaves more disorder than a real glass has, and the composition may really crystallise or unmix. VASP then calculated the cells in r²SCAN+rVV10 at one k-point, without spin. A cell counts as relaxed if no force is over 0.15 eV/Å. A learned potential proposes how the ions follow a strain or a field, and directions in which it slides are pinned. That can leave one cell's modulus a fifth too high. The moduli are Voigt's averages, an upper bound. Neighbours are counted within 0.4 Å of the sum of their covalent radii but not across four-membered rings, and their means are over the atoms. The mean bond length averages each kind of bond's median. The formation energy is from the elements' crystals and molecules, whose runs had their own cutoff and k-meshes, with no correction. The electrons' responses are plain r²SCAN's. The spectrum is of independent electrons on a finer mesh, with the empty bands raised by HSE06's shift. Tauc's line is fitted where α is 100,000 to 400,000 per cm. The index is at 1550 nm, from that spectrum alone. The index leaves out the defects' absorption, below the Tauc gap or under 0.25 eV in r²SCAN. A nearly gapless cell's index can be a fifth from the others'.", "check_against_measurements": {"summary": "Against measurements on chalcogenide films and glasses, this method's mean error, and its root-mean-square error in a change, were: density 3% low and 4% (32 cases, and 1 with no value); Young's modulus 14% low and 20% (32 cases); index 7% high and 11% (18 cases); dielectric constant κ 4% high and 24% (8 cases, and 2 with no value); Tauc gap 22% low and 29% (27 cases). Over amorphous materials of all sorts, they were 1% high and 2% for 50 bond lengths, and 1% high and 13% for 53 coordination numbers. Between like materials the Tauc gap did no better than predicting no change. There were too few cases to judge dielectric constant κ. No formation energy or thermal conductivity was compared.", "properties": {"density": {"bar": "met", "least_change_taken_as_resolved": "10%"}, "Young's modulus": {"bar": "missed, with an error in a change of 20%, against a bar of 13% and 44% for predicting no change", "least_change_taken_as_resolved": "22%"}, "refractive index": {"bar": "missed, with an error in a change of 11%, against a bar of 3.5% and 22% for predicting no change", "least_change_taken_as_resolved": "13%"}, "mean bond length": {"bar": "missed, with an error in a change of 2.7% among films, against a bar of 2% and 22% for predicting no change", "least_change_taken_as_resolved": "4%"}, "mean coordination number": {"bar": "missed, with an error in a change of 13% (15% among films), against a bar of 10% and 69% for predicting no change", "least_change_taken_as_resolved": "17%"}}, "failed": {"Tauc gap, between like materials": "an error in a change of 29%, against a bar of 9% and 24% for predicting no change"}}, "atoms_in_the_cell": {"Ge": 19, "Sb": 32, "Se": 49}, "density_g_per_cm3": 5.249, "youngs_modulus_gpa": 29.505, "mean_coordination": 2.84, "mean_bond_length_angstrom": 2.603, "formation_energy_ev_per_atom": -0.122, "bulk_modulus_gpa": 22.576, "shear_modulus_gpa": 11.506, "failures": [], "structure_from_the_learned_potential": {"cubic_cell_side_angstrom": 14.256, "positions_angstrom": {"Ge": [[13.362, 4.525, 13.689], [6.55, 7.461, 6.398], [11.629, 12.124, 12.216], [10.903, 2.823, 12.527], [3.891, 3.716, 10.036], [11.146, 14.11, 10.765], [5.14, 6.906, 4.277], [5.043, 0.53, 9.815], [2.176, 8.757, 2.518], [12.922, 6.405, 6.17], [1.95, 5.178, 5.156], [9.585, 13.982, 7.409], [8.63, 9.335, 2.481], [6.025, 10.253, 5.086], [11.743, 0.933, 7.814], [5.567, 4.482, 4.773], [2.756, 12.566, 7.656], [9.825, 7.409, 4.589], [13.821, 13.992, 7.051]], "Sb": [[12.593, 2.917, 9.424], [10.415, 0.012, 3.712], [13.827, 8.487, 8.986], [1.212, 5.9, 10.203], [12.039, 12.998, 0.501], [13.536, 10.386, 0.356], [1.63, 10.328, 6.819], [7.816, 3.285, 3.853], [7.454, 5.676, 10.035], [3.445, 11.625, 11.424], [3.253, 10.34, 4.454], [13.354, 11.637, 5.89], [1.594, 1.899, 1.243], [5.437, 10.894, 13.461], [1.931, 7.916, 12.166], [9.234, 6.254, 12.305], [10.246, 4.35, 1.643], [7.332, 7.707, 13.887], [14.087, 7.381, 2.541], [4.997, 12.208, 9.052], [10.128, 10.357, 8.944], [3.709, 14.011, 5.627], [5.094, 7.418, 10.244], [13.283, 8.211, 11.858], [7.414, 1.27, 7.019], [6.371, 0.554, 13.502], [6.081, 3.696, 11.578], [8.976, 3.66, 6.567], [4.232, 1.383, 2.512], [13.871, 1.781, 3.57], [3.367, 5.011, 0.686], [1.498, 13.733, 12.156]], "Se": [[11.529, 2.178, 1.46], [8.738, 4.032, 13.627], [1.006, 1.242, 5.839], [6.825, 10.797, 2.812], [3.544, 5.664, 8.707], [13.097, 13.556, 3.47], [12.713, 10.977, 8.564], [11.84, 6.971, 8.195], [0.901, 5.043, 3.039], [3.465, 3.33, 5.031], [10.009, 12.45, 5.651], [3.794, 1.981, 8.413], [3.099, 7.187, 5.585], [6.721, 9.222, 11.835], [11.287, 2.229, 5.812], [1.867, 3.641, 11.313], [10.437, 10.137, 11.508], [4.162, 7.433, 1.879], [8.894, 7.827, 6.715], [9.217, 9.464, 0.23], [6.321, 5.003, 7.017], [10.178, 3.401, 10.137], [8.128, 6.97, 2.961], [1.879, 10.399, 0.792], [7.45, 0.778, 4.231], [9.797, 0.647, 12.659], [11.811, 6.093, 0.56], [12.927, 5.614, 11.457], [5.596, 3.205, 1.336], [5.166, 13.581, 1.124], [7.202, 1.462, 10.001], [10.659, 9.458, 3.736], [4.827, 5.798, 12.938], [13.839, 8.278, 5.115], [0.261, 4.741, 6.786], [5.691, 8.868, 8.127], [5.938, 12.518, 6.012], [4.059, 0.902, 12.064], [1.388, 13.685, 0.474], [9.87, 12.488, 1.78], [7.093, 12.568, 12.424], [13.977, 11.347, 12.163], [2.692, 12.702, 3.616], [8.919, 12.606, 9.262], [13.164, 1.305, 11.411], [1.04, 13.643, 8.923], [0.995, 6.307, 14.246], [11.297, 5.532, 4.63], [2.34, 9.744, 10.074]]}}, "structure_relaxed_by_dft": {"cubic_cell_side_angstrom": 14.25, "positions_angstrom": {"Ge": [[13.448, 4.593, 13.843], [6.508, 7.394, 6.25], [11.412, 12.056, 12.162], [10.83, 2.801, 12.716], [3.938, 3.713, 10.028], [10.918, 14.153, 10.773], [5.023, 6.728, 4.273], [5.084, 0.551, 9.876], [2.155, 8.785, 2.515], [12.862, 6.328, 6.198], [1.881, 5.165, 5.189], [9.595, 13.975, 7.424], [8.71, 9.401, 2.368], [6.048, 10.189, 4.988], [11.764, 0.921, 7.843], [5.549, 4.34, 4.733], [2.792, 12.553, 7.738], [9.861, 7.365, 4.438], [13.811, 13.947, 7.031]], "Sb": [[12.673, 2.818, 9.562], [10.454, 14.19, 3.748], [13.828, 8.322, 8.957], [1.236, 5.935, 10.276], [11.949, 13.067, 0.443], [13.528, 10.5, 0.264], [1.719, 10.291, 6.861], [7.865, 3.212, 3.791], [7.538, 5.691, 9.965], [3.322, 11.729, 11.474], [3.266, 10.34, 4.44], [13.412, 11.534, 5.94], [1.556, 1.986, 1.273], [5.392, 10.885, 13.368], [1.946, 8.01, 12.202], [9.267, 6.262, 12.236], [10.241, 4.447, 1.726], [7.376, 7.805, 13.751], [14.023, 7.346, 2.515], [5.006, 12.211, 9.227], [10.075, 10.367, 8.767], [3.77, 13.972, 5.692], [5.121, 7.414, 10.138], [13.291, 8.211, 11.867], [7.397, 1.218, 6.961], [6.373, 0.567, 13.548], [6.175, 3.701, 11.531], [9.042, 3.58, 6.516], [4.177, 1.324, 2.525], [13.841, 1.822, 3.566], [3.545, 5.02, 0.702], [1.203, 13.868, 12.089]], "Se": [[11.532, 2.266, 1.553], [8.682, 4.131, 13.675], [1.009, 1.181, 5.819], [6.966, 10.915, 2.815], [3.512, 5.637, 8.687], [13.101, 13.582, 3.348], [12.684, 10.88, 8.491], [11.781, 6.864, 8.245], [0.91, 5.05, 3.041], [3.386, 3.311, 5.052], [10.02, 12.371, 5.718], [3.775, 1.94, 8.445], [3.061, 7.17, 5.611], [6.717, 9.291, 11.696], [11.367, 2.269, 5.858], [1.938, 3.662, 11.349], [10.444, 9.97, 11.304], [4.341, 7.517, 2.016], [8.836, 7.852, 6.523], [9.267, 9.543, 0.097], [6.295, 5.019, 6.936], [10.219, 3.308, 10.232], [8.124, 7.036, 2.832], [1.879, 10.548, 0.885], [7.443, 0.716, 4.181], [9.712, 0.579, 12.838], [11.804, 6.197, 0.586], [13.023, 5.594, 11.554], [5.536, 3.162, 1.291], [5.058, 13.537, 1.102], [7.253, 1.541, 9.939], [10.772, 9.4, 3.613], [4.864, 5.83, 12.898], [13.834, 8.178, 5.183], [0.251, 4.717, 6.862], [5.65, 8.823, 7.951], [5.935, 12.382, 6.03], [4.133, 0.94, 12.087], [1.159, 13.831, 0.428], [9.86, 12.469, 1.816], [7.103, 12.581, 12.45], [13.903, 11.496, 12.084], [2.681, 12.721, 3.694], [8.941, 12.645, 9.327], [13.098, 1.306, 11.653], [0.977, 13.585, 8.947], [1.034, 6.369, 0.076], [11.283, 5.436, 4.576], [2.425, 9.73, 10.099]]}}, "run_times": ["melt and quench on a learned NEP in LAMMPS, and an anneal on PET-MAD-S 1.6, 6 runs (100 atoms): 830 to 1,488 s each on 4 vCPUs (AMD EPYC, Intel Xeon).", "r²SCAN+rVV10 relaxation in VASP, 6 runs (100 atoms): 515 to 1,425 s each on 16 vCPUs (AMD EPYC, Intel Xeon).", "r²SCAN response to a field in VASP, 4 runs (100 atoms): 2,465 to 5,102 s each on 16 vCPUs (AMD EPYC).", "r²SCAN+rVV10 force constants in VASP, 4 runs (100 atoms): 376 to 771 s each on 16 vCPUs (AMD EPYC, Intel Xeon).", "r²SCAN+rVV10 elastic constants in VASP, 6 runs (100 atoms): 864 to 2,098 s each on 16 vCPUs (AMD EPYC, Intel Xeon).", "HSE06 levels in VASP, 4 runs (100 atoms): 181 to 367 s each on 16 vCPUs (AMD EPYC).", "r²SCAN optical spectrum in VASP, 4 runs (100 atoms): 564 to 809 s each on 16 vCPUs (AMD EPYC)."]}